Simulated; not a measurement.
{"title": "SiH₂CH₃* + H* → SiH₂* + CH₄(g), at neighbouring atoms of two dimers in one row (Si–SiH₂CH₃ and Si–H) on otherwise H-covered Si(001)-2×1", "sort": "elimination from an adsorbed fragment", "process": "epitaxy on Si from the vapour, or its doping, pretreatment or contamination", "equation": "SiH₂CH₃* + H* → SiH₂* + CH₄(g)", "surface": "H-covered Si(001)-2×1: rows of dimers, eight to a cell. Each dangling bond bears H, except at the reacting site. The site is neighbouring atoms of two dimers in one row (Si and Si), of which the first bears SiH₂CH₃ and the second H. In the equation, * marks a group on the surface.", "series": [{"series": "elimination from an adsorbed fragment, as the reaction changes (crystal: Si; face: (001)-2×1; cover of the other sites: H; site: neighbouring atoms of two dimers in one row)", "what_changes": "the reaction", "here": "SiH₂CH₃* + H* → SiH₂* + CH₄(g), at neighbouring atoms of two dimers in one row (Si–SiH₂CH₃ and Si–H)"}, {"series": "elimination from an adsorbed fragment, as the site changes (reaction: SiH₂CH₃* + H* → SiH₂* + CH₄(g); crystal: Si; face: (001)-2×1; cover of the other sites: H)", "what_changes": "the site", "here": "at neighbouring atoms of two dimers in one row (Si–SiH₂CH₃ and Si–H)"}, {"series": "elimination from an adsorbed fragment, as the crystal changes (reaction: SiH₂CH₃* + H* → SiH₂* + CH₄(g); face: (001)-2×1; cover of the other sites: H; site: neighbouring atoms of two dimers in one row)", "what_changes": "the crystal", "here": "Si, at neighbouring atoms of two dimers in one row (Si–SiH₂CH₃ and Si–H)"}, {"series": "elimination from an adsorbed fragment, as the site's atoms change (reaction: SiH₂CH₃* + H* → SiH₂* + CH₄(g); crystal: Si; face: (001)-2×1; cover of the other sites: H; site: neighbouring atoms of two dimers in one row)", "what_changes": "the site's atoms", "here": "at neighbouring atoms of two dimers in one row (Si–SiH₂CH₃ and Si–H)"}], "method": {"slab": "The slab has 7 atomic layers, and was built at the bulk's r²SCAN+rVV10 lattice constants. Its lowest two layers are held, as is the underside's ending of H. The top's reconstruction and cover were chosen, and weren't tested against others. For this record DFT relaxed all but the 64 held atoms of the slab's 166 (Si₁₁₃CH₅₂), in a periodic cell of 15.37 by 15.37 Å at 90° (2.36 nm²) that is 27.5 Å high.", "dft": "Plane-wave PAW DFT in our DFT code, with a cutoff of 510 eV (around which the plane waves fade out), the single k-point (0.25, 0.25), Gaussian smearing of 0.02 eV and a dipole correction. Each gas is one molecule in a box, at the same cutoff. Structures were converged on r²SCAN+rVV10's own forces, to 0.03 eV/Å unless a doubt says otherwise, by our optimiser, in which a learned potential only chooses the next point. Each energy is then a single point with a search for lower electronic states, magnetic ones included. The values in HSE06-D3(BJ), rev-vdW-DF2, RPBE and ωB97M-V are such single points on r²SCAN+rVV10's structures, and not those methods' own minima or saddles. RPBE has no dispersion term, so can put a state that dispersion binds, as it does a large adsorbed molecule, far too high.", "search": "Paths were searched with the potential PET-MAD (PET-MAD-S 1.6, learned from r²SCAN without spin), with D3(BJ) added. From 2 choices of reacting atoms it relaxed 109 poses with the bonds half made, tried to climb from 17 of them to saddles, and drove the bonds from 10 other starts, and found 12 paths, repeats included. The choices were of these sorts: the group's CH₃ leaves with the other site's H; the group's CH₃ leaves with the other site's H, and its Si atom bonds to that site. 3 of the lowest paths were then tried in DFT. The record gives one that runs downhill from the gas if there is one, and otherwise the lowest, preferring those without side reactions. Each saddle has a negative curvature in DFT, and was followed down on both sides. A lower path, or another reaction altogether, may exist.", "clusters": "A value “on a cluster” is the slab's in ωB97M-V, plus the named method's less ωB97M-V's on CH20Si10, which is cut from each structure around the reacting atoms, with H on its 12 cut bonds. A gas is its own cluster. Those runs are our DFT code's, all-electron and scalar-relativistic, with the functionals in x2c-TZVPPall with added diffuse functions, and with no counterpoise correction. CCSD(T) is on restricted Hartree–Fock orbitals, with a frozen core and frozen natural orbitals, in x2c-TZVPPall, and MP2 adds the step to x2c-QZVPPall with diffuse functions, without extrapolating. Whatever the cluster leaves out, such as most of a molecule's binding by dispersion, stays the hybrid's. As a test of the cut, the change from r²SCAN+rVV10 to ωB97M-V in the barrier differs by 0.00 eV between cluster and slab, or 0% of that value.", "zero_point_terms": "They are harmonic, from the vibrations of 16 atoms at and around the reacting bonds, with all the others held. Each is for r²SCAN+rVV10's own states, and needn't suit a method whose value is between others."}, "known_errors": ["This sort of step hasn't been checked against measurements. Where 17 of our saddles' energies from the gas were set against experiments, mostly for small molecules on silicon and metals, r²SCAN+rVV10 was off by 0.38 eV on average (70% of their mean size), and too low in 16. On the same structures the error was 0.30 eV (55%) in rev-vdW-DF2, 0.28 eV (51%) in RPBE.", "In 94 random steps of this kind, a second search with two to four times the tries found a path more than 0.1 eV lower, or one with no barrier, in 6, where barriers averaged 1.0 eV. Six slower ones hadn't ended, and neither search can find a mechanism that wasn't among its routes.", "On our structures, mostly of non-metals, VASP's single points repeated 133 of r²SCAN+rVV10's barriers to 0.008 eV on average (1% of their mean size), and 159 reaction energies to 0.012 eV (1%). A finer k-mesh moved such values by under 0.01 eV on average (under 1%), and by 0.17 eV at most.", "Energies are electronic ones, extrapolated to no smearing, with no zero-point, thermal or entropy terms and no spin–orbit coupling. They hold for this slab and coverage, and the slab's size wasn't varied for this case."], "doubts": ["Some of these results are doubtful; see the notes after them."], "reacting_bonds": {"site_and_mechanism": "the group's CH₃ leaves with the other site's H", "bonds_to_form": ["C161–H159"], "bonds_to_break": ["Si160–C161", "Si15–H159"]}, "outcome": "One saddle was found on the path.", "values": [{"quantity": "barrier", "definition": "The energy of the saddle less that of the surface before the step.", "eV": {"r²SCAN+rVV10": 2.89, "CCSD(T) on a cluster": 3.13, "HSE06-D3(BJ)": 2.82, "rev-vdW-DF2": 2.73, "RPBE": 2.93, "ωB97M-V": 3.07}, "agreement": "The slab's 4 methods with dispersion span 0.34 eV, or 12% of r²SCAN+rVV10's value.", "zero_point_term_to_add_eV": {"r²SCAN+rVV10": -0.04}}, {"quantity": "reverse barrier", "definition": "The energy of the saddle less that of the path's end.", "eV": {"r²SCAN+rVV10": 0.43, "CCSD(T) on a cluster": 0.49, "HSE06-D3(BJ)": 0.43, "rev-vdW-DF2": 0.48, "RPBE": 0.69, "ωB97M-V": 0.49}, "agreement": "The slab's 4 methods with dispersion span 0.06 eV, or 14% of r²SCAN+rVV10's value.", "zero_point_term_to_add_eV": {"r²SCAN+rVV10": -0.05}}, {"quantity": "reaction energy", "definition": "The energy of the products apart less that of the surface before the step. It's negative where the step releases energy. The surface after was relaxed from this path's end, and may not be in its lowest form.", "eV": {"r²SCAN+rVV10": 2.59, "CCSD(T) on a cluster": 2.79, "HSE06-D3(BJ)": 2.58, "rev-vdW-DF2": 2.38, "RPBE": 2.17, "ωB97M-V": 2.74}, "agreement": "The slab's 4 methods with dispersion agree on the sign, and span 0.36 eV, or 14% of r²SCAN+rVV10's value. RPBE, without dispersion, has the same sign as r²SCAN+rVV10.", "zero_point_term_to_add_eV": {"r²SCAN+rVV10": -0.03}}, {"quantity": "reaction energy to the lowest product found", "definition": "The same equation's energy, to the lowest product of a separate search over sites and conformers, which a learned potential proposed and DFT relaxed. No path to that product was calculated. This case's series take this value. Its route or site, before it relaxed: the group's CH₃ leaves with the other site's H, and its Si atom bonds to that site. In it Si15 is bonded to Si27, Si16, Si160 and Si31; Si160 is bonded to H166, H165, Si11 and Si15.", "eV": {"r²SCAN+rVV10": 1.01, "HSE06-D3(BJ)": 1.02, "rev-vdW-DF2": 0.91, "RPBE": 0.67, "ωB97M-V": 1.16}, "agreement": "The slab's 4 methods with dispersion agree on the sign, and span 0.25 eV, or 25% of r²SCAN+rVV10's value. RPBE, without dispersion, has the same sign as r²SCAN+rVV10."}, {"quantity": "reaction energy before anything leaves", "definition": "The energy of the path's end less that of the surface before the step.", "eV": {"r²SCAN+rVV10": 2.46, "CCSD(T) on a cluster": 2.63, "HSE06-D3(BJ)": 2.4, "rev-vdW-DF2": 2.24, "RPBE": 2.24, "ωB97M-V": 2.57}, "agreement": "The slab's 4 methods with dispersion agree on the sign, and span 0.33 eV, or 13% of r²SCAN+rVV10's value. RPBE, without dispersion, has the same sign as r²SCAN+rVV10.", "zero_point_term_to_add_eV": {"r²SCAN+rVV10": 0.0}}, {"quantity": "desorption energy of what leaves", "definition": "The energy of the products apart less that of the path's end. It includes the surface's relaxation afterwards, and no barrier to it was searched for.", "eV": {"r²SCAN+rVV10": 0.13, "CCSD(T) on a cluster": 0.15, "HSE06-D3(BJ)": 0.18, "rev-vdW-DF2": 0.13, "RPBE": -0.07, "ωB97M-V": 0.17}, "agreement": "The slab's 4 methods with dispersion agree on the sign, and span 0.05 eV, or 38% of r²SCAN+rVV10's value. RPBE, without dispersion, has the opposite sign to r²SCAN+rVV10.", "zero_point_term_to_add_eV": {"r²SCAN+rVV10": -0.03}}], "rate_constants": {"about": "log₁₀ of rates in s⁻¹ over one saddle at one site, by harmonic transition-state theory. Each takes its method's energies, and r²SCAN+rVV10's quantum vibrations of the atoms that the zero-point terms cover, with those under 50 cm⁻¹ raised to that. The spread is that of the methods with dispersion. It isn't the whole error, since tunnelling, other paths, anharmonic motion and the other atoms' entropy are left out. None is given where a barrier is too low for the theory, or from a molecule that the method binds by under 3kT. They haven't been checked against measurements, and aren't rates of growth or etching.", "tables": [{"of": "From the surface before the step over the saddle.", "rates": [{"celsius": 400, "log10_per_second": {"r²SCAN+rVV10": -8.8, "CCSD(T) on a cluster": -10.5, "HSE06-D3(BJ)": -8.3, "rev-vdW-DF2": -7.5, "RPBE": -9.0, "ωB97M-V": -10.1}, "spread_in_decades": 3.0}, {"celsius": 600, "log10_per_second": {"r²SCAN+rVV10": -3.9, "CCSD(T) on a cluster": -5.2, "HSE06-D3(BJ)": -3.5, "rev-vdW-DF2": -2.9, "RPBE": -4.1, "ωB97M-V": -4.9}, "spread_in_decades": 2.3}, {"celsius": 800, "log10_per_second": {"r²SCAN+rVV10": -0.8, "CCSD(T) on a cluster": -1.9, "HSE06-D3(BJ)": -0.4, "rev-vdW-DF2": 0.0, "RPBE": -0.9, "ωB97M-V": -1.6}, "spread_in_decades": 1.9}, {"celsius": 1000, "log10_per_second": {"r²SCAN+rVV10": 1.4, "CCSD(T) on a cluster": 0.4, "HSE06-D3(BJ)": 1.6, "rev-vdW-DF2": 2.0, "RPBE": 1.2, "ωB97M-V": 0.7}, "spread_in_decades": 1.6}]}]}, "states": {"about": "All of these are r²SCAN+rVV10's, unless a key names another method. An atom's number is its place in the cell, and a bonded neighbour is any atom within about 1.3 times the sum of the covalent radii, which at a saddle can be a mere contact. Energies count from the surface before the step, with any arriving gas far away. An imaginary wavenumber is from DFT's curvature along a direction that the optimiser's model gave, so its size is a lower limit. Stiff vibrations are the harmonic ones above 1300 cm⁻¹, of the atoms around the reacting bonds alone. Bader's charges are left out where their basins were doubtful, and on a slab with covalent bonds between like atoms, where their signs can mislead. Löwdin's are on another scale, and are too positive by the electrons that their orbitals miss, as their mean shows. A slab's gap and edges are those of the whole thin slab at its k-points, surface states and underside included, so they aren't the material's own. Those points omit Γ, so they can overstate even the slab's gap, and serve only to compare states. Where a molecule has no bound empty level, its LUMO is a state of its box. The dipole is the whole cell's, and is positive where its positive end is on top.", "in_order": [{"state": "the surface before the step", "is": "a minimum", "energy_eV": 0.0, "lengths_Å": {"C161–H159": 4.41, "Si160–C161": 1.87, "Si15–H159": 1.49}, "bonded_neighbours_Å": {"Si15": "H159 1.49, Si31 2.36, Si27 2.36, Si16 2.41", "H159": "Si15 1.49", "Si160": "H166 1.49, H165 1.49, C161 1.87, Si11 2.35", "C161": "H163 1.09, H164 1.09, H162 1.09, Si160 1.87"}, "loewdin_charges_e": {"Si15": 0.14, "H159": -0.05, "Si160": 0.6, "C161": -0.75, "mean of all atoms": 0.04}, "gap_eV": {"r²SCAN+rVV10": 1.97, "HSE06-D3(BJ)": 2.43}, "band_edges_from_the_vacuum_eV": {"r²SCAN+rVV10": {"highest_filled": -5.26, "lowest_empty": -3.29}, "HSE06-D3(BJ)": {"highest_filled": -5.51, "lowest_empty": -3.09}}, "dipole_e_Å": 0.35}, {"state": "the path's start", "is": "a minimum", "energy_eV": 0.0, "lengths_Å": {"C161–H159": 4.15, "Si160–C161": 1.87, "Si15–H159": 1.49}}, {"state": "the saddle", "is": "a saddle", "energy_eV": 2.89, "lengths_Å": {"C161–H159": 1.19, "Si160–C161": 2.16, "Si15–H159": 2.3}, "angles_deg": {"Si160–C161–H159": 68, "Si15–H159–C161": 161}, "imaginary_wavenumber_per_cm": 194, "bonded_neighbours_Å": {"Si15": "Si27 2.38, Si31 2.39, Si16 2.43", "H159": "C161 1.19", "Si160": "H166 1.48, H165 1.49, C161 2.16, Si11 2.31", "C161": "H163 1.09, H164 1.10, H162 1.10, H159 1.19, Si160 2.16"}, "loewdin_charges_e": {"Si15": -0.29, "H159": 0.22, "Si160": 0.64, "C161": -0.66, "mean of all atoms": 0.04}, "gap_eV": {"r²SCAN+rVV10": 1.58, "HSE06-D3(BJ)": 1.98}, "dipole_e_Å": 0.68}, {"state": "the path's end", "is": "a minimum", "energy_eV": 2.46, "lengths_Å": {"C161–H159": 1.09, "Si160–C161": 3.53, "Si15–H159": 3.35}, "bonded_neighbours_Å": {"Si15": "Si27 2.38, Si31 2.39, Si16 2.44", "H159": "C161 1.09", "Si160": "H166 1.48, H165 1.48, H155 1.71, Si11 2.29, Si12 2.60", "C161": "H164 1.09, H163 1.09, H159 1.09, H162 1.09"}, "loewdin_charges_e": {"Si15": -0.23, "H159": 0.2, "Si160": 0.53, "C161": -0.64, "mean of all atoms": 0.04}, "gap_eV": {"r²SCAN+rVV10": 1.37, "HSE06-D3(BJ)": 1.77}, "dipole_e_Å": 0.41, "other_bonds_since_the_reactants": "Si12–Si160 and H155–Si160 formed"}, {"state": "the surface after the step", "is": "a minimum", "stiff_vibrations_per_cm": [1462, 2130, 2201, 2235], "bonded_neighbours_Å": {"Si15": "Si27 2.38, Si31 2.39, Si16 2.44", "Si160": "H166 1.48, H165 1.48, H155 1.70, Si11 2.29, Si12 2.59"}, "loewdin_charges_e": {"Si15": -0.23, "Si160": 0.53, "mean of all atoms": 0.04}, "gap_eV": {"r²SCAN+rVV10": 1.37, "HSE06-D3(BJ)": 1.77}, "band_edges_from_the_vacuum_eV": {"r²SCAN+rVV10": {"highest_filled": -4.68, "lowest_empty": -3.31}, "HSE06-D3(BJ)": {"highest_filled": -4.87, "lowest_empty": -3.1}}, "dipole_e_Å": 0.39, "other_bonds_since_the_reactants": "Si12–Si160 and H155–Si160 formed"}, {"state": "the leaving gas", "is": "a molecule of CH₄", "lengths_Å": {"C161–H159": 1.09}, "bonded_neighbours_Å": {"H159": "C161 1.09", "C161": "H164 1.09, H159 1.09, H162 1.09, H163 1.09"}, "loewdin_charges_e": {"H159": 0.21, "C161": -0.65, "mean of all atoms": 0.04}, "homo_lumo_gap_eV": {"r²SCAN+rVV10": 9.74, "HSE06-D3(BJ)": 10.18}}]}, "structures": {"about": "Positions in Å of the reacting groups and the atoms that hold them, with the vacuum along +z. The slab is periodic in its plane, so two bonded atoms may be printed a cell apart. The minima and saddles are r²SCAN+rVV10's.", "the path's start": "Si11 8.42 7.69 15.01; Si12 10.83 7.69 14.96; Si15 8.41 11.53 14.99; Si16 10.81 11.53 14.99; Si27 7.81 9.60 13.77; Si31 7.80 13.45 13.77; H155 11.36 7.69 16.35; H159 7.87 11.54 16.38; Si160 7.97 7.82 17.30; C161 6.17 8.01 17.76; H162 5.60 7.13 17.48; H163 6.06 8.16 18.84; H164 5.73 8.87 17.26; H165 8.55 6.61 17.95; H166 8.75 8.99 17.79", "the saddle": "Si11 8.42 7.75 14.85; Si12 10.83 7.71 14.94; Si15 8.30 11.49 15.24; Si16 10.72 11.53 15.01; Si27 7.85 9.74 13.70; Si31 7.81 13.36 13.84; H155 11.29 7.71 16.36; H159 7.06 10.09 16.58; Si160 7.88 8.28 17.03; C161 6.13 9.55 17.08; H162 5.77 8.50 17.06; H163 5.99 9.96 18.07; H164 5.43 10.00 16.36; H165 7.38 7.25 17.98; H166 8.81 9.18 17.75", "the path's end": "Si11 8.32 7.74 14.79; Si12 10.72 7.71 14.64; Si15 8.24 11.56 15.34; Si16 10.66 11.57 15.04; Si27 7.81 9.82 13.79; Si31 7.81 13.35 13.82; H155 10.96 7.68 16.29; H159 6.91 9.67 17.77; Si160 9.34 7.76 16.84; C161 6.27 8.89 18.16; H162 6.85 7.99 18.37; H163 5.81 9.23 19.09; H164 5.50 8.66 17.43; H165 9.46 6.56 17.71; H166 9.54 9.02 17.59"}, "notes_on_the_results": {"doubts": ["On this path the group's Si atom doesn't bond to the site that has lost its H. So the path's reaction energy, and any reverse barrier, are those of a form that lies well above the lowest product."]}, "run_times": ["relaxations with the learned potential PET-MAD and D3(BJ) (166 atoms): 59 s on 8 vCPUs (AMD EPYC).", "search for the step's paths with the learned potential PET-MAD and D3(BJ) (166 atoms): 6,301 s on 16 vCPUs (AMD EPYC).", "r²SCAN+rVV10 relaxation in our DFT code, with the learned potential PET-MAD choosing the steps, 3 runs (161 to 166 atoms): 98 to 204 s each on 16 vCPUs (AMD EPYC, Intel Xeon).", "r²SCAN+rVV10 single point in our DFT code, with a search for lower electronic states, 7 runs (161 to 166 atoms): 95 to 399 s each on 16 vCPUs (AMD EPYC, Intel Xeon).", "r²SCAN+rVV10 search for saddles and their ends in our DFT code, with the learned potential PET-MAD choosing the steps (166 atoms): 2,549 s on 16 vCPUs (AMD EPYC).", "r²SCAN+rVV10 relaxation of a molecule in our DFT code, with the learned potential PET-MAD choosing the steps (5 atoms): 16 s on 8 vCPUs (AMD EPYC).", "r²SCAN+rVV10 single point of a molecule in our DFT code, with a search for lower electronic states (5 atoms): 17 s on 8 vCPUs (AMD EPYC).", "rev-vdW-DF2 single point of a molecule in our DFT code, with a search for lower electronic states (5 atoms): 23 s on 8 vCPUs (Intel Xeon).", "RPBE single point of a molecule in our DFT code, with a search for lower electronic states (5 atoms): 15 s on 8 vCPUs (Intel Xeon).", "HSE06-D3(BJ) single point of a molecule in our DFT code, with a search for lower electronic states (5 atoms): 13 s on 8 vCPUs (AMD EPYC).", "ωB97M-V single point of a molecule in our DFT code, with a search for lower electronic states (5 atoms): 73 s on 8 vCPUs (Intel Xeon).", "rev-vdW-DF2 single point in our DFT code, with a search for lower electronic states, 2 runs (161 to 166 atoms): 81 to 83 s each on 16 vCPUs (AMD EPYC).", "RPBE single point in our DFT code, with a search for lower electronic states, 2 runs (161 to 166 atoms): 51 to 106 s each on 16 vCPUs (AMD EPYC).", "HSE06-D3(BJ) single point in our DFT code, with a search for lower electronic states (166 atoms): 21 s on one H200.", "ωB97M-V single point in our DFT code, with a search for lower electronic states (166 atoms): 85 s on one H200.", "rev-vdW-DF2 single points on 3 structures in our DFT code, with a search for lower electronic states (166 atoms): 293 s on 16 vCPUs (AMD EPYC).", "RPBE single points on 3 structures in our DFT code, with a search for lower electronic states (166 atoms): 288 s on 16 vCPUs (Intel Xeon).", "HSE06-D3(BJ) single points on 3 structures in our DFT code, with a search for lower electronic states (166 atoms): 57 s on one H200.", "ωB97M-V single points on 3 structures in our DFT code, with a search for lower electronic states (166 atoms): 217 s on one H200.", "r²SCAN+rVV10 force constants by finite differences in our DFT code, 4 runs (161 to 166 atoms): 1,327 to 2,081 s each on 16 vCPUs (Intel Xeon).", "r²SCAN+rVV10 force constants by finite differences in our DFT code (5 atoms): 64 s on 8 vCPUs (AMD EPYC).", "search for the lowest product with the learned potential PET-MAD and D3(BJ) (166 atoms): 314 s on 16 vCPUs (AMD EPYC).", "HSE06-D3(BJ) single point in our DFT code, with a search for lower electronic states (161 atoms): 1,241 s on 16 vCPUs (AMD EPYC 9755).", "a run of our DFT code that needed more memory (161 atoms): 1,083 s on 16 vCPUs (AMD EPYC).", "ωB97M-V single point in our DFT code, with a search for lower electronic states (161 atoms): 2,027 s on 32 vCPUs (Intel Xeon).", "single points of a molecule or a capped cluster in HSE06-D3(BJ), ωB97M-V, r²SCAN+rVV10, in a triple-zeta basis, in our DFT code, 5 runs (5 to 31 atoms): 9 to 105 s each on 8 vCPUs (AMD EPYC, Intel Xeon).", "CCSD(T) of a molecule or a capped cluster in a triple-zeta basis, with MP2 in a quadruple-zeta one, in our DFT code, 4 runs (26 to 31 atoms): 125 to 409 s each on 32 vCPUs (AMD EPYC, Intel Xeon).", "CCSD(T) of a molecule or a capped cluster in a triple-zeta basis, with MP2 in a quadruple-zeta one, in our DFT code (5 atoms): 7 s on 8 vCPUs (AMD EPYC)."]}